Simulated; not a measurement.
{"formula": "Y2Si2O7", "space_group": "P-1", "property": "dielectric response", "method": {"name": "r²SCAN perturbation theory, at 0 K", "program": "dft", "known_error": "In our tests against measurements, in r²SCAN, electronic permittivities of main-group and closed-shell compounds were typically 4% too high (65 crystals), and static ones under 20 were 4% off (85, mostly measured at room temperature)."}, "notes": ["The indices and the reflectance, at normal incidence, hold well below the gap and above the vibrations, and the polarisability is by Clausius and Mossotti's relation. A single permittivity is a mean over directions, and the single index and the reflectance follow from the mean electronic permittivity. The principal indices are listed lowest first, and the birefringence is their spread.", "Tensors have x along a and y in the plane of a and b, and a Born tensor is that of the atom at its site's listed position, with a row for each direction of the field. An element's sites are numbered in the structure's order.", "The listed frequencies are harmonic, at Γ and transverse, with each degenerate set given once. Stability away from Γ wasn't calculated.", "The remaining notes are on the crystal's structure and ground state.", "A real form can lie above another if it is made at high pressure or temperature. DFT can also misrank two forms, as r²SCAN puts rutile above anatase, and hcp Co above bcc.", "The gap in r²SCAN is typically 20 to 30% too narrow, by our tests."], "caution": "The crystal's structure or ground state is in some doubt; see the notes after the results.", "structure": {"cell": {"a": 6.608, "b": 6.637, "c": 12.031, "alpha": 94.32, "beta": 91.03, "gamma": 91.83}, "sites": [["Y", "2i", 0.0496, 0.328, 0.1155], ["Y", "2i", 0.1168, 0.0909, 0.3584], ["Y", "2i", 0.3278, 0.8264, 0.1086], ["Y", "2i", 0.3693, 0.219, 0.6332], ["Si", "2i", 0.1442, 0.6262, 0.3808], ["Si", "2i", 0.1549, 0.1486, 0.8844], ["Si", "2i", 0.3775, 0.7251, 0.5947], ["Si", "2i", 0.4882, 0.6659, 0.8247], ["O", "2i", -0.0001, 0.6671, 0.0816], ["O", "2i", 0.0026, 0.9858, 0.8145], ["O", "2i", 0.0372, 0.2283, 0.5753], ["O", "2i", 0.0738, 0.4176, 0.3122], ["O", "2i", 0.2274, 0.9041, 0.6233], ["O", "2i", 0.2318, 0.0841, 0.0041], ["O", "2i", 0.288, 0.7811, 0.3136], ["O", "2i", 0.2863, 0.5741, 0.4897], ["O", "2i", 0.3003, 0.7058, 0.9057], ["O", "2i", 0.3478, 0.212, 0.8141], ["O", "2i", 0.3548, 0.488, 0.1261], ["O", "2i", 0.3823, 0.1373, 0.2114], ["O", "2i", 0.402, 0.569, 0.6947], ["O", "2i", 0.4142, 0.1732, 0.447]], "relaxed_in": "r²SCAN", "starting_structure": "a measured one from the Crystallography Open Database"}, "values": {"static_permittivity": 12.9, "electronic_permittivity": 3.29, "ionic_permittivity": 9.62, "refractive_index": 1.81, "principal_refractive_indices": [1.797, 1.809, 1.832], "birefringence": 0.035, "reflectance_below_the_gap": 0.083, "electronic_polarisability_Å3_per_formula_unit": 13.6, "static_permittivity_tensor": [[12.5, -1.7, 0.1], [-1.7, 12.6, -1.2], [0.1, -1.2, 13.6]], "electronic_permittivity_tensor": [[3.31, 0.02, 0.05], [0.02, 3.28, 0.02], [0.05, 0.02, 3.27]], "born_charges_e": [{"site": "Y1", "mean": 3.76, "tensor": [[3.85, 0.08, 0.28], [0.12, 3.85, 0.04], [0.16, -0.01, 3.57]]}, {"site": "Y2", "mean": 3.77, "tensor": [[3.97, 0.1, 0.11], [0.11, 3.67, -0.02], [0.16, 0.01, 3.68]]}, {"site": "Y3", "mean": 3.84, "tensor": [[3.66, -0.18, 0.29], [-0.18, 4.19, 0], [0.38, -0.07, 3.67]]}, {"site": "Y4", "mean": 3.93, "tensor": [[3.86, 0.24, 0.2], [0.18, 3.77, -0.02], [0.11, 0.07, 4.16]]}, {"site": "Si1", "mean": 3.26, "tensor": [[3.13, -0.14, -0.02], [0.13, 3.54, 0.33], [0.15, 0.13, 3.1]]}, {"site": "Si2", "mean": 3.23, "tensor": [[3.47, 0.11, -0.11], [0.03, 2.88, 0.16], [-0.18, 0.09, 3.33]]}, {"site": "Si3", "mean": 3.33, "tensor": [[3.34, 0.02, 0.14], [-0.13, 3.23, -0.12], [0.06, 0.02, 3.42]]}, {"site": "Si4", "mean": 3.31, "tensor": [[3.55, -0.01, -0.16], [-0.06, 3.07, -0.13], [-0.11, -0.02, 3.31]]}, {"site": "O1", "mean": -2.07, "tensor": [[-1.99, 0.27, -0.09], [0.35, -2.38, -0.07], [-0.07, -0.08, -1.84]]}, {"site": "O2", "mean": -2.1, "tensor": [[-1.9, -0.35, -0.41], [-0.37, -2.12, -0.29], [-0.42, -0.23, -2.27]]}, {"site": "O3", "mean": -2.03, "tensor": [[-2.53, 0.33, 0.12], [0.22, -1.91, -0.08], [0.12, -0.08, -1.66]]}, {"site": "O4", "mean": -2.0, "tensor": [[-1.3, -0.08, -0.06], [-0.13, -2.68, -0.4], [-0.12, -0.42, -2.03]]}, {"site": "O5", "mean": -2.0, "tensor": [[-2.41, 0.19, 0.12], [0.17, -2.23, -0.13], [0.17, -0.2, -1.35]]}, {"site": "O6", "mean": -2.02, "tensor": [[-1.71, 0.38, -0.18], [0.38, -1.97, 0.28], [-0.13, 0.28, -2.39]]}, {"site": "O7", "mean": -2.04, "tensor": [[-2.22, -0.06, 0.12], [-0.1, -2.03, 0.2], [0.13, 0.33, -1.88]]}, {"site": "O8", "mean": -1.91, "tensor": [[-1.7, -0.05, -0.62], [-0.02, -1.62, -0.1], [-0.63, -0.14, -2.41]]}, {"site": "O9", "mean": -2.01, "tensor": [[-2.69, 0.04, 0.44], [0.05, -1.34, -0.18], [0.42, -0.17, -2.0]]}, {"site": "O10", "mean": -2.1, "tensor": [[-2.42, -0.21, 0.32], [-0.18, -1.34, 0.22], [0.31, 0.31, -2.53]]}, {"site": "O11", "mean": -2.05, "tensor": [[-2.25, 0.18, -0.25], [0.16, -2.58, 0.25], [-0.28, 0.23, -1.32]]}, {"site": "O12", "mean": -2.01, "tensor": [[-1.93, -0.37, 0.11], [-0.39, -2.32, 0.02], [0.06, -0.03, -1.79]]}, {"site": "O13", "mean": -1.99, "tensor": [[-1.33, -0.11, -0.39], [-0.01, -2.18, 0.02], [-0.32, 0.01, -2.46]]}, {"site": "O14", "mean": -2.09, "tensor": [[-2.46, -0.37, 0.03], [-0.34, -1.53, 0.02], [0.01, -0.04, -2.29]]}], "infrared_active_frequencies_cm-1": [67, 79, 92, 107, 131, 140, 153, 164, 170, 180, 192, 202, 210, 217, 224, 235, 241, 245, 256, 265, 268, 279, 291, 297, 299, 299, 317, 326, 349, 359, 369, 384, 402, 419, 446, 453, 458, 480, 487, 504, 518, 528, 531, 548, 550, 566, 599, 686, 714, 841, 843, 847, 874, 900, 909, 937, 949, 964, 976, 991, 997, 1008, 1041], "permittivity_that_each_adds": [0.73, 0.32, 1.22, 0.12, 0.53, 0.53, 0.51, 0.07, 0.01, 0.47, 0.21, 0.1, 0.19, 0.04, 0.01, 0.8, 0.1, 0.39, 0.02, 0.3, 0.16, 0.2, 0.05, 0.27, 0.21, 0.1, 0.19, 0.1, 0.03, 0.04, 0.04, 0.01, 0.06, 0.09, 0.09, 0.03, 0.04, 0.09, 0.16, 0.03, 0.03, 0.04, 0.02, 0.04, 0.01, 0.02, 0.0, 0.04, 0.05, 0.09, 0.1, 0.06, 0.08, 0.05, 0.02, 0.04, 0.06, 0.03, 0.06, 0.05, 0.04, 0.03, 0.02], "other_optical_frequencies_cm-1": [55, 70, 85, 97, 109, 124, 133, 138, 141, 156, 171, 178, 181, 193, 199, 209, 216, 225, 239, 245, 250, 257, 272, 275, 281, 286, 293, 295, 307, 315, 334, 358, 367, 376, 384, 395, 417, 446, 449, 463, 486, 496, 514, 522, 534, 544, 554, 564, 577, 586, 686, 725, 829, 860, 868, 886, 899, 915, 944, 947, 967, 973, 980, 981, 1017, 1023], "highest_polar_longitudinal_frequency_cm-1": 1083}, "measured": ["Measured on Y2Si2O7 (phase not stated): refractive index 1.744 (at 589 nm, greatest principal value).", "Measured on Y2Si2O7 (phase not stated): refractive index 1.731 (at 589 nm, least principal value)."], "ground_state": {"method": "r²SCAN", "program": "dft", "energy_above_hull_meV_per_atom": 7, "magnetic_order": "none"}, "notes_on_the_results": {"notes": ["Of the 9.62 that the ions add to the mean permittivity, 1.22 comes from the vibration at 92 cm⁻¹ (kinetic energy 67% Y and 25% O) and 0.80 from that at 235 cm⁻¹ (66% O and 26% Y). The lowest vibration that adds 0.1 or more is at 67 cm⁻¹ (63% Y and 33% O), and adds 0.73. The polar vibrations' mean frequency, weighted by what each adds and taken over inverse squares, is 135 cm⁻¹.", "The lowest optical vibration's kinetic energy is 72% Y and 19% O, and the highest one's 62% O and 38% Si.", "The structure's symmetry forbids piezoelectricity.", "The remaining notes are on the crystal's structure and ground state.", "The crystal lies 7 meV per atom above another structure of this formula, a measured one (COD 2013549) in space group C2/m."]}, "run_times": {"this_property": ["r²SCAN DFPT Γ-point phonons, permittivity and Born charges with their ground state (44 atoms, 18 k-points, further k-points of its own for the field's response): 4.4 min on 16 vCPUs (Intel Xeon)."]}}